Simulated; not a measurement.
{"formula": "La3LuSe6", "space_group": "Pnnm", "property": "relaxed structure and ground state", "method": {"name": "r²SCAN0", "program": "dft", "in_general": "The crystal is relaxed with density functional theory in a plane-wave PAW code, using r²SCAN0, a hybrid of r²SCAN with a quarter of exact exchange, with spin. DFT starts from a learned potential's guess (PET-MAD or PET-OMat) where that lies near the starting structure, and from the starting structure too where the guess goes far. A few collinear magnetic orders are tried wherever a moment survives, and the relaxation keeps the starting symmetry unless such an order lowers it. All this is at 0 K, for perfectly ordered crystals, without zero-point energy, spin–orbit coupling, a Hubbard U or long-range dispersion forces. Here r²SCAN relaxes each crystal first and searches its magnetic orders. r²SCAN0 then relaxes it again on a coarser k-mesh, and its energy is corrected to the usual mesh by the change that r²SCAN shows between the two. In HSE06, where we tested it, that leaves an error of about 2 meV per atom in an insulator, and up to 20 in a metal. Where both functionals give a crystal no moments and a gap of over 0.15 eV, and r²SCAN shows that the coarser mesh displaces its structure, that is corrected in the same way.", "caveats": ["r²SCAN0 is meant for wide gaps. In our tests, those that it put under 5 eV were 0.8 eV too wide on average."]}, "values": {"volume_Å3_per_atom": 27.33, "density_g_per_cm3": 6.47, "formation_energy_eV_per_atom": -2.467, "band_gap_eV": 1.95, "least_direct_gap_eV": 1.95, "magnetic_order": "none"}, "structure": {"cell": {"a": 14.746, "b": 17.739, "c": 4.18}, "sites": [["La", "4g", 0.2486, 0.1014, 0], ["La", "4g", 0.3174, 0.8497, 0], ["La", "4g", 0.4528, 0.2807, 0], ["Lu", "2a", 0, 0, 0], ["Lu", "2c", 0, 0.5, 0], ["Se", "4g", 0.1056, 0.2467, 0], ["Se", "4g", 0.1227, 0.8884, 0], ["Se", "4g", 0.186, 0.71, 0], ["Se", "4g", 0.1872, 0.4777, 0], ["Se", "4g", 0.4088, 0.5779, 0], ["Se", "4g", 0.4781, 0.1045, 0]], "relaxed_in": "r²SCAN0", "starting_structure": "a measured one from the Crystallography Open Database", "before_relaxation": {"space_group": "Pnnm", "cell": {"a": 14.62, "b": 17.574, "c": 4.154}, "sites": [["La", "4g", 0.2483, 0.0998, 0], ["La", "4g", 0.3191, 0.8488, 0], ["La", "4g", 0.4509, 0.2814, 0], ["Lu", "2a", 0, 0, 0], ["Lu", "2c", 0, 0.5, 0], ["Se", "4g", 0.105, 0.2457, 0], ["Se", "4g", 0.1255, 0.8902, 0], ["Se", "4g", 0.1866, 0.7102, 0], ["Se", "4g", 0.1875, 0.4764, 0], ["Se", "4g", 0.4091, 0.5785, 0], ["Se", "4g", 0.4767, 0.1051, 0]]}}, "measured": ["Measured at 193 K: a = 14.620 Å, b = 17.574 Å and c = 4.154 Å (Jin et al., Inorganic Chemistry, 2007; COD 4338937). The relaxed volume is 2.5% larger. In the measured cell, the relaxed fractional coordinates put every atom within 0.06 Å of its measured place."], "notes_on_the_results": {"notes": ["Relaxed La₃LuSe₆: space group Pnnm, 40 atoms in the primitive cell, 27.33 Å³ per atom, 6.47 g/cm³", "Neighbours: La1 has 8 Se at 3.00 to 3.38 Å. La2 has 7 Se at 2.95 to 3.14 Å. La3 has 8 Se at 3.04 to 3.23 Å. Lu1 and Lu2 have 6 Se at 2.68 to 2.84 Å [LuSe₆ octahedron, angles 84 to 96°]. Se1 and Se3 have 5 La at 3.00 to 3.33 Å. Se2 has 1 Lu at 2.68 Å and 3 La (1 at 2.95 and 2 at 3.04 Å). Se4 has 1 Lu at 2.79 Å and 4 La (2 at 3.09 and 2 at 3.18 Å). Se5 and Se6 have 2 Lu at 2.81 to 2.84 Å and 3 La at 3.12 to 3.38 Å.", "Formation energy: −2.467 eV per atom, from double hcp La (space group P6_3/mmc), hcp Lu (space group P6_3/mmc, ferromagnetic in the lowest state that our search found in r²SCAN0, unlike the real metal) and trigonal Se (space group P3_121).", "Magnetism: no moments.", "r²SCAN had relaxed the crystal to 27.43 Å³ per atom.", "Band gap (r²SCAN0): 1.95 eV, direct, at Γ. On this structure r²SCAN's gap is 0.77 eV, and direct. r²SCAN0 is meant for wide gaps. In our tests, those that it put under 5 eV were 0.8 eV too wide on average."]}, "run_times": {"this_calculation": ["The learned potential PET-MAD, first guess at the structure, which DFT may not use (40 atoms): 10 s on 4 vCPUs (AMD EPYC).", "r²SCAN single point, 4 runs (40 atoms): from 20 s (8 k-points, spin-polarised) to 33 s (48 k-points) on 16 vCPUs (AMD EPYC), summing to 1.9 min.", "r²SCAN single point (40 atoms, 10 k-points): 42 s on 4 vCPUs (AMD EPYC).", "r²SCAN relaxation (40 atoms, 16 k-points, 6 steps): 37 s on 16 vCPUs (AMD EPYC).", "r²SCAN0 relaxation (40 atoms, 10 k-points, 5 steps): 3.1 min on 32 vCPUs (AMD EPYC).", "r²SCAN single point with band energies, 2 runs (40 atoms, 24 k-points): 21 s (bands at 5 k-points) and 73 s (bands at 68 k-points) on 16 vCPUs (AMD EPYC).", "r²SCAN0 single point (40 atoms, 6 k-points): 63 s on 32 vCPUs (Intel Xeon).", "Together these used 3.3 vCPU-hours."]}}